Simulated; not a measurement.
{"formula": "YbIrSi", "space_group": "Pnma", "property": "optical response and colour of a metal", "method": {"name": "r²SCAN", "program": "dft", "known_error": "In our tests on 21 metals, its reflectance near 633 nm missed the measured one by 4 percentage points in the median, but by 19 to 28 in copper, TiN and AuAl₂, and in an earlier test by 38 in VN."}, "notes": ["The spectrum is that of independent particles, without local fields or spin–orbit coupling. The free electrons' damping isn't calculated, but taken as 0.1 eV. The transitions between bands are smeared by 0.1 eV, and their lifetimes, which would smooth peaks and dips, are left out.", "A reflectance is a flat surface's at normal incidence, and the colour is that of its mirror reflection in daylight. They and ε are means over polarisations. The film is free-standing and has that mean ε, and the sunlight is AM1.5G. The sphere is far smaller than the wavelength, and a value for a range is a mean over photon energy.", "These are the figures of the magnetic order that is given, and can change much with that order. The plasma energy and colour can be far off if the moments are false. Correlation, which makes the electrons of a narrow f band heavier, is left out, so the real plasma energies are probably lower. r²SCAN misplaces the f levels of Yb, so the transitions from or to them are unreliable.", "The lowest plasmon is taken as the first energy at which ε₁ rises through zero with an ε₂ under 2, or under 5 if that zero is sharp. The strongest peak of energy loss can lie far higher. Over 8 eV ε₁ often grazes zero, so the plasmon can be many eV wide, and another zero could have counted. Its energy hasn't been tested against measurement.", "The remaining notes are on the crystal's structure and ground state.", "r²SCAN binds trivalent Yb too weakly, by about 0.6 eV for each Yb atom beyond its usual error, and divalent YbCl₂ by 0.4, in our tests against measurement. It also puts Yb's filled 4f levels too high, which narrows the gap of a compound of divalent Yb or closes it."], "caution": "The crystal's structure or ground state is in some doubt; see the notes after the results.", "structure": {"cell": {"a": 6.93, "b": 4.216, "c": 7.165}, "sites": [["Yb", "4c", 0.0009, 0.25, 0.1798], ["Ir", "4c", 0.1539, 0.25, 0.5674], ["Si", "4c", 0.3036, 0.25, 0.888]], "relaxed_in": "r²SCAN", "starting_structure": "a measured one from the Crystallography Open Database"}, "values": {"unscreened_plasma_energy_of_free_electrons_eV": 1.52, "least_unscreened_plasma_energy_over_polarisations_eV": 1.19, "polarisation_of_plasmon_and_onset": "along b", "lowest_plasmon_eV": 17.16, "interband_onset_eV": null, "reflectance_percent": {"450 nm": 41, "550 nm": 42, "633 nm": 47, "650 nm": 48}, "permittivity_at_633_nm": {"ε1": 2.0, "ε2": 15}, "interband_ε2": {"0.5 eV": 56, "0.75 eV": 38, "1 eV": 27, "1.25 eV": 23, "1.5 eV": 20, "2 eV": 15, "3 eV": 12, "5 eV": 8.9}, "colour_CIELAB": {"L*": 71, "a*": 4, "b*": 2, "C*": 4}, "sunlight_absorbed_by_an_opaque_piece_percent": 50, "daylight_through_a_10_nm_film_percent": 33, "width_of_hyperbolic_range_eV": 0.0, "absorption_of_a_small_sphere_in_water_um2_per_um3": {"400 to 700 nm": 15, "700 to 1350 nm": 6.1}, "mean_interband_ε2_from_800_to_2500_nm": 31}, "ground_state": {"method": "r²SCAN", "program": "dft", "energy_above_hull_meV_per_atom": 0, "magnetic_order": "antiferromagnetic", "kind_of_order_is_decided_in_this_method": false}, "notes_on_the_results": {"notes": ["The DFT code found the electrons' ground state again for the spectrum, with its own PAW datasets, at the structure that an earlier build had relaxed. Its warning of lost_moment is only that some moments ended smaller than they began. We checked that they keep the ground state's order, and roughly its sizes. The spectrum's ε₁ includes, at each photon energy, the part from the empty bands above those that are summed, and from the atoms' cores where their datasets allow that.", "The free electrons' plasma energy is 1.52 eV (1.2 along a, 2.0 along b and 1.3 along c). The plasmon is given for light polarised along b, where the crystal conducts best. That polarisation's ε₁ first rises through zero at 1.42 eV, but with an ε₂ of 17 that is too damped to count as a plasmon. The lowest zero that is sharp, or has little loss, is the plasmon at 17.16 eV.", "For light polarised along b, the ε₂ of the transitions between bands is already over 1 at 0.3 eV, the lowest energy that is looked at, so no onset is given. A clear window, in which it stays under 1 just above the plasmon, is looked for only where the plasmon lies under 5 eV.", "At 633 nm, by axis, ε is 2.8 + 15i along a, 3.7 + 15i along b and −0.47 + 17i along c. Depending on the polarisation, it reflects 46% along a, 45% along b and 51% along c, a contrast of 6 points.", "The absorption of a small sphere of it in water has no strong, clear peak between 0.5 and 5 eV, but rises to 53 μm² per μm³ by 5 eV. The sphere's plasmon needs ε₁ near −3.5 and a small ε₂.", "From 0.3 eV, the lowest energy that is looked at, to 1.58 eV, ε₁ is negative for one polarisation and positive for another, and that is the widest of several such stretches. But to count as hyperbolic it has to be larger in size than ε₂ in both, and no such range is 0.05 eV wide. Within that stretch it comes nearest at 0.77 eV, where ε is 13 + 26i along a, −17 + 33i along b and −0.97 + 52i along c.", "The remaining notes are on the crystal's structure and ground state.", "The magnetic order is undecided, since the lowest states are too close to rank with confidence. DFT often gives a metal weak moments that the real one lacks, so this one's may not be real.", "Spin–orbit coupling takes the ground state's largest spin moment from 0.38 to 0.26 μB."]}, "run_times": {"this_property": ["r²SCAN single point with independent-particle optics (24 atoms, 216 k-points, 205 empty bands, k·p interpolation between the k-points, spin-polarised): 6.5 min on 16 vCPUs (Intel Xeon)."]}}